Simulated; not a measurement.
{"formula": "MgZnTe2", "space_group": "Pmc2_1", "property": "second-order optical susceptibility", "method": {"name": "r²SCAN perturbation theory to third order, for the electrons at low frequency with the ions held, on the structure from r²SCAN+rVV10", "program": "The DFT code, with our own scripts for the figures over directions", "known_error": "In our tests on 17 crystals with gaps over 1.5 eV in r²SCAN, a main entry was typically 15% from the one measured with infrared light and at worst 3 times it, in NaNO₂, and small entries were far rougher."}, "notes": ["The response has local fields but no excitons, and keeps r²SCAN's own gap, which is about 2.2 eV on its k-mesh, though a mesh can miss the band edges.", "d is half of χ⁽²⁾, in Voigt's notation with x, y and z along a, b and c. Symmetry, and Kleinman's at low frequency, gives the entries that aren't listed, and all change sign in the inverted crystal.", "A powder's d is Kurtz and Perry's root mean square over orientations, which ignores phase matching. The largest d is a size, without its sign.", "Miller's ratio is the powder's d over the cube of the mean linear susceptibility.", "The values leave out spin–orbit coupling.", "The remaining notes are on the crystal's structure and ground state.", "The gap in r²SCAN+rVV10 is typically 20 to 30% too narrow, by our tests.", "With spin–orbit coupling a gap in r²SCAN+rVV10 is usually too narrow, so it needn't be nearer the real one than the gap without."], "structure": {"cell": {"a": 4.402, "b": 7.691, "c": 7.265}, "sites": [["Mg", "2a", 0, 0.1698, 0], ["Zn", "2b", 0.5, 0.3372, 0.4986], ["Te", "2a", 0, 0.1757, 0.3836], ["Te", "2b", 0.5, 0.3449, 0.8629]], "relaxed_in": "r²SCAN+rVV10", "starting_structure": "a calculated one from the Alexandria database"}, "values": {"powder_d_pm_per_V": 13.1, "largest_d_with_pump_and_harmonic_polarised_alike_pm_per_V": 27.0, "light_polarised_for_that_d": "along c", "d_pm_per_V": {"d33": 27.0, "d32": -11.4, "d31": -10.3}, "refractive_indices_for_light_polarised": {"along a": 2.494, "along b": 2.46, "along c": 2.498}, "miller_ratio_pm_per_V": 0.095}, "ground_state": {"method": "r²SCAN+rVV10", "program": "dft", "energy_above_hull_meV_per_atom": 21, "magnetic_order": "none"}, "run_times": {"this_property": ["r²SCAN DFPT Raman tensors and χ⁽²⁾ with their ground state (8 atoms, 60 k-points, 360-point k-mesh for the density and further k-points of its own for the field's response): 5.0 min on 16 vCPUs (AMD EPYC)."]}}